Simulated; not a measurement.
{"formula": "Zr2Ti2In3", "space_group": "Cmmm", "property": "relaxed structure and formation energy", "method": {"name": "r²SCAN", "program": "dft", "known_error": "On alloys and other crystals with few anions or none in our tests, it missed measured formation enthalpies by 0.05 eV per atom and volumes by 1.5% on average. Its competing phases and elements may have used any of our builds. Put on one zero, their energies agreed within 0.13 meV per atom in nine of ten, but about one magnetic run in fifty ended in another state."}, "notes": ["A learned potential took the relaxation's first steps, and DFT finished it. No distortion of lower symmetry was looked for, except any that an order of spins or orbitals brings, so the crystal may be unstable against one.", "The hull is built from a list of measured and predicted phases of these elements, in the same method. Most of those were relaxed by a learned potential and then loosely by DFT, which in a few left the potential's cell as it was.", "In our tests the cohesive energies of 22 transition metals missed by 0.4 eV per atom on average, and a compound carries its elements' errors in proportion.", "The states at the Fermi level are averaged over about 0.1 eV.", "A label such as In1 counts that element's sites, in the structure's order.", "The formation energy is relative to ω-Zr (lower in r²SCAN than its usual form), ω-Ti (lower in r²SCAN than its usual form) and tetragonal In.", "Our list of phases has no other structure of this formula, so none was compared.", "r²SCAN can give a metal moments that are too large, or that the real one lacks, and can choose the wrong order."], "structure": {"cell": {"a": 4.595, "b": 20.77, "c": 3.03}, "sites": [["Zr", "4i", 0, 0.0737, 0], ["Ti", "4i", 0, 0.214, 0], ["In", "2c", 0.5, 0, 0.5], ["In", "4j", 0, 0.3445, 0.5]], "relaxed_in": "r²SCAN", "before_relaxation": {"source": "a calculated one from the Alexandria database", "space_group": "Cmmm", "cell": {"a": 4.609, "b": 20.739, "c": 3.038}, "sites": [["Zr", "4i", 0, 0.0738, 0], ["Ti", "4i", 0, 0.214, 0], ["In", "2c", 0.5, 0, 0.5], ["In", "4j", 0, 0.3439, 0.5]]}}, "values": {"formation_energy_eV_per_atom": -0.294, "energy_above_hull_meV_per_atom": 52, "cohesive_energy_eV_per_atom": 4.29, "band_gap_eV": 0.0, "states_at_fermi_level_per_eV_per_atom": 0.5, "unenhanced_sommerfeld_coefficient_mJ_per_K2_per_mol_of_atoms": 1.19, "density_g_per_cm3": 7.15, "volume_Å3_per_atom": 20.66, "magnetic_order": "antiferromagnetic", "kind_of_order_is_decided_in_this_method": true, "net_moment_μB_per_formula_unit": 0.0, "dimensions_of_bonding": 3, "is_polar": false, "nearest_neighbours_Å": {"Ti–Ti": 2.74, "Zr–Ti": 2.91, "Ti–In": 3.01, "In–In": 3.03}, "neighbours": {"Zr": "1 Ti at 2.91 Å, 3 Zr (2 at 3.03 and 1 at 3.06 Å) and 8 In (4 at 3.15 and 4 at 3.23 Å) [cuboctahedron]", "Ti": "4 Ti (2 at 2.74 and 2 at 3.03 Å), 1 Zr at 2.91 Å and 6 In (4 at 3.01 and 2 at 3.11 Å)", "In1": "4 In (2 at 3.03 and 2 at 3.23 Å) and 8 Zr at 3.15 Å [cuboctahedron]", "In2": "6 Ti (4 at 3.01 and 2 at 3.11 Å), 3 In (2 at 3.03 and 1 at 3.23 Å) and 4 Zr at 3.23 Å"}, "lowest_mixture_of_other_formulas": [{"formula": "Zr2TiIn3", "space_group": "Cmmm", "share_of_atoms": 0.429, "formation_energy_eV_per_atom": -0.387, "structure_is_from": "Alexandria"}, {"formula": "Ti3In", "space_group": "I4/mmm", "share_of_atoms": 0.286, "formation_energy_eV_per_atom": -0.197, "structure_is_from": "the Materials Project"}, {"formula": "ZrIn", "space_group": "P4/mmm", "share_of_atoms": 0.286, "formation_energy_eV_per_atom": -0.434, "structure_is_from": "the Materials Project"}], "energy_above_that_mixture_meV_per_atom": 52}, "run_times": {"relaxation_and_ground_state": ["The learned potential PET-MAD, first guess at the structure, which DFT may not use (7 atoms): 19 s on 4 vCPUs (Intel Xeon).", "r²SCAN single point, 6 runs (7 atoms): from 8 s (64 k-points, spin-polarised) to 28 s (308 k-points, spin-polarised, light settings) on 4 vCPUs (Intel Xeon), summing to 1.8 min.", "r²SCAN single point, 13 runs (spin-polarised): from 11 s (14 atoms, 154 k-points, light settings) to 28 s (28 atoms, 80 k-points, light settings) on 16 vCPUs, summing to 3.3 min.", "r²SCAN relaxation, 2 runs (spin-polarised): 12 s (7 atoms, 256 k-points, 6 steps) and 20 s (14 atoms, 140 k-points, 5 steps) on 16 vCPUs.", "r²SCAN single point with band energies (14 atoms, 312 k-points, bands at 186 k-points, spin-polarised): 32 s on 16 vCPUs (Intel Xeon).", "Together these used 79 vCPU-minutes."]}}